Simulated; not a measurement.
{"property": "hyperfine couplings of a paramagnetic defect, as ESR and ENDOR would see them", "host": "zinc-blende InP", "formula": "InP", "defect": "an interstitial P", "symbol": "P_i", "charge": 2, "spin_S": "1/2", "method": "Every coupling is calculated by DFT, and not measured, in the plane-wave PAW program VASP 6.6.1 (a patched build), with the tensors as in Szász, Hornos, Marsman and Gali (Phys. Rev. B 88, 075202). Each is under its method's name: the screened hybrid HSE06; DD-PBE0, an unscreened hybrid with a share of 1/ε∞ = 0.103 of exact exchange (with ε∞ from r²SCAN in our DFT code); the meta-GGA r²SCAN; or the GGA PBEsol. With less exact exchange a trapped carrier tends to spread further. The cell has 216 sites, on r²SCAN's lattice from our DFT code, with one mean-value k-point, a cutoff of 280 eV and the PAW files In and P_GW. The starting structure and the spin came from an earlier search over sites, shapes and spins, in r²SCAN and HSE06 in our DFT code. HSE06 relaxed it at that spin, aiming at forces under 0.05 eV/Å. Each method was then made self-consistent at that one structure and spin, from HSE06's orbitals. To show the one k-point's error, which is probably smaller in the hybrids, PBEsol was also run on a 2×2×2 Monkhorst–Pack mesh. It leaves out the frozen core's polarisation at In and P. No quadrupole coupling is given for In, as the field gradient there depends too much on the PAW file or on spin–orbit coupling. The calculation is scalar-relativistic, with no spin–orbit coupling, and so has no g shift and no orbital term. It has no vibrations either. Nuclear spins, moments and abundances are from EasySpin's table, after Stone (IAEA INDC(NDS)-0658 and 0650).", "lab_check": "For nuclei other than transition-metal guests' own, the method passed its check against 73 measured couplings of 45 centres: HSE06's median error in a coupling's size was 7%, with 65 within 30%. DD-PBE0's was 7%, r²SCAN's 10% and PBEsol's 19%. HSE06's median error in 16 measured quadrupole couplings' sizes was 8%, and 58 of 71 centres had the point group of their source's model. Signs weren't checked, and many of the measured values were read from abstracts or from others' tables. Another 8 measured centres have no finished calculation.", "known_error": "In tests in HSE06 on a few centres, the largest coupling of the atom with the most spin changed by up to 7% in a cell twice as large (5 centres, in SiC, AlN, Si₃N₄ and HfO₂), by up to 3% with a higher cutoff and finer grids (9 centres), and by under 1% when relaxed further (10). In the first two of those tests, weaker couplings changed by up to 11% and 6%. All of those were at the Γ point. For five more centres in smaller cells of InGaZnO₄, In₂O₃ and ZnO, three of them at a mean-value point, the higher cutoff and finer grids changed none by over 4%. In narrower gaps the spin reaches further, and the errors are larger: for Se⁺ in Si, in PBEsol, 512 sites on a mesh changed the nearest Si's coupling by about 20%, and a weaker one by over a factor of two. Each PAW file was tested on a few small radicals or free ions, against all-electron X2C in PySCF in the same functional, with the coupling's operator by our own code. Each isotope below has VASP's error in a for the worst test with s-like spin, and for the worst with pure p or d spin, whose a comes from polarisation alone, where there was such a test. Those errors are percentages of the all-electron HSE06 value, and a positive one lies on the side away from zero. With p or d spin, much of r²SCAN's and PBEsol's difference from HSE06 in a is this error in the core's treatment, so b and the atoms' spins compare the functionals more fairly. The field gradients weren't tested in that way. Quadrupole couplings of B, Zn, Ga, Ge and In may be somewhat off. Searching 47 defects again, with three times the random moves, found a state that was over 0.1 eV lower at 5 of their 154 stable charges (3%), all in oxides.", "definitions": "Couplings are for H = S·A·I, with the state's whole spin S, and include the sign of the isotope's magnetic moment. The isotropic part a is the contact term. The axial part b is half of the dipolar principal value of largest size, so an axial tensor has a + 2b along its axis and a − b across it. At g = 2, 28.0 MHz splits a line by 1 mT. Vzz is the electric field gradient's principal value of largest size, and η is |Vxx − Vyy|/|Vzz|. In the methods other than HSE06, b and Vzz are from the principal values whose axes lie nearest to HSE06's. An atom's spin is the net spin, in electrons, of all the space that is nearer to it than to any other atom, so a vacancy's is shared among its neighbours. The parts by angular momentum are those within its PAW sphere, which misses much of a diffuse orbital and can take in some of a neighbour's. Places are in Å from the defect's middle. They and the axes are in the Cartesian frame of the primitive cell below. A small v is a vacancy.", "notes": ["In the search this charge was never the lowest, at any Fermi level in the gap, so it would be seen only out of equilibrium, as after light or irradiation."], "structure_in_HSE06": {"in_words": "One P lies between the sites, with 3 P at 2.34 Å and 3 In at 2.91 Å.", "atoms_as_element_x_y_z_spin": ["P 0.00 0.00 0.00 0.49", "P 1.77 1.08 -1.08 0.08", "P -1.08 1.08 1.77 0.08", "P -1.08 -1.77 -1.08 0.08", "In -2.87 -0.37 0.37 0.01", "In 0.37 2.87 0.37 0.01", "In 0.37 -0.37 -2.87 0.01", "P 1.84 -1.84 1.84 0.01", "In 0.39 -3.38 0.39 0.02", "In 0.39 -0.39 3.38 0.02", "In 3.38 -0.39 0.39 0.02"]}, "spin_on_all_atoms_by_element": {"HSE06": {"In": 0.14, "P": 0.86}, "DD-PBE0": {"In": 0.15, "P": 0.85}, "r²SCAN": {"In": 0.13, "P": 0.87}, "PBEsol": {"In": 0.17, "P": 0.83}, "PBEsol on the mesh": {"In": 0.16, "P": 0.84}}, "isotopes": {"³¹P": {"I": "1/2", "γ/2π_MHz/T": 17.251, "natural_abundance_percent": 100.0, "tests_on_radicals": {"with s-like spin": {"all_electron_a_in_HSE06_MHz": 1159, "VASP's_error_percent": {"HSE06": 2, "r²SCAN": -4, "PBEsol": 3}}, "with pure p spin": {"all_electron_a_in_HSE06_MHz": 131, "VASP's_error_percent": {"HSE06": 14, "r²SCAN": -21, "PBEsol": 31}}, "VASP's_error_in_b_in_HSE06_percent": -1}}, "¹¹⁵In": {"I": "9/2", "γ/2π_MHz/T": 9.386, "Q_barn": 0.77, "natural_abundance_percent": 95.71, "tests_on_radicals": {"with s-like spin": {"all_electron_a_in_HSE06_MHz": 3007, "VASP's_error_percent": {"HSE06": -1, "r²SCAN": 1, "PBEsol": 4}}, "with pure p spin": {"all_electron_a_in_HSE06_MHz": -489, "VASP's_error_percent": {"HSE06": 8, "r²SCAN": 53, "PBEsol": 2}}, "VASP's_error_in_b_in_HSE06_percent": 2}}}, "about_the_shells": "No symmetry was imposed on the runs. The approximate point group has those of the crystal's operations that keep the nearby atoms within 0.07 Å (0.2 Å in a flexible network, if its bonds match), and the main spins and their couplings within 15%, in HSE06 or on a mesh if one was run. Spins and tensors are averaged over it, since the supercell and its k-point often have less symmetry than the defect. Where they split like nuclei by more than that, the group found is too low. A shell is the nuclei of one element that lie about as far from the defect's middle and whose principal values match within about 5% of the largest, by symmetry or by chance. Its values are their mean, and its place, neighbours and axis are those of one of them. Only the defect's own atoms, those with the most spin and the most strongly coupled are given, and none that lies nearly as close to the defect's image in the next cell. The values are for one frozen structure, whose spin can be gathered on fewer atoms than ESR finds. A real centre that hops or tunnels between like distortions shows their average, and one on another of the host's sites may differ.", "approximate_point_group": "C3v", "shells": [{"nucleus": "³¹P", "count": 1, "role": "the defect's own and the one with the most spin in HSE06", "place_Å": "0.00 0.00 0.00", "neighbours": "3 P at 2.34 Å and 3 In at 2.91 Å", "spin_on_each_atom": {"HSE06": 0.492, "DD-PBE0": 0.471, "r²SCAN": 0.48, "PBEsol": 0.438, "PBEsol on the mesh": 0.428}, "spin_in_its_sphere_in_HSE06": {"s": 0.027, "p": 0.265, "d": 0.007}, "isotropic_a_MHz": {"HSE06": 494, "DD-PBE0": 414, "r²SCAN": 536, "PBEsol": 381, "PBEsol on the mesh": 409}, "axial_b_MHz": {"HSE06": 183, "DD-PBE0": 174, "r²SCAN": 177, "PBEsol": 160, "PBEsol on the mesh": 155}, "principal_values_in_HSE06_MHz": [860, 311, 311], "axis_of_b_in_HSE06": "0.58 -0.58 0.58"}, {"nucleus": "³¹P", "count": 3, "place_Å": "-1.08 1.08 1.77", "from_the_nearest_atom_with_the_most_spin_Å": 2.34, "neighbours": "1 P at 2.34 Å and 4 In at 2.63 to 2.75 Å", "spin_on_each_atom": {"HSE06": 0.081, "DD-PBE0": 0.08, "r²SCAN": 0.082, "PBEsol": 0.077, "PBEsol on the mesh": 0.08}, "spin_in_its_sphere_in_HSE06": {"s": 0.003, "p": 0.035, "d": 0.003}, "isotropic_a_MHz": {"HSE06": 60.1, "DD-PBE0": 55.9, "r²SCAN": 79.0, "PBEsol": 59.0, "PBEsol on the mesh": 58.3}, "axial_b_MHz": {"HSE06": 25.1, "DD-PBE0": 24.2, "r²SCAN": 24.2, "PBEsol": 22.6, "PBEsol on the mesh": 23.7}, "principal_values_in_HSE06_MHz": [110, 35.3, 34.7], "axis_of_b_in_HSE06": "0.15 -0.15 0.98"}, {"nucleus": "¹¹⁵In", "count": 3, "place_Å": "0.39 -3.38 0.39", "from_the_nearest_atom_with_the_most_spin_Å": 3.42, "neighbours": "4 P at 2.54 to 2.63 Å", "spin_on_each_atom": {"HSE06": 0.016, "DD-PBE0": 0.017, "r²SCAN": 0.016, "PBEsol": 0.02, "PBEsol on the mesh": 0.02}, "spin_in_its_sphere_in_HSE06": {"s": 0.003, "p": 0.008, "d": 0.004}, "isotropic_a_MHz": {"HSE06": 83.2, "DD-PBE0": 96.9, "r²SCAN": 96.7, "PBEsol": 117, "PBEsol on the mesh": 94.5}, "axial_b_MHz": {"HSE06": 6.44, "DD-PBE0": 6.84, "r²SCAN": 6.51, "PBEsol": 7.35, "PBEsol on the mesh": 7.49}, "principal_values_in_HSE06_MHz": [96.1, 77.1, 76.5], "axis_of_b_in_HSE06": "0.64 -0.44 0.64"}, {"nucleus": "¹¹⁵In", "count": 3, "place_Å": "0.37 -0.37 -2.87", "from_the_nearest_atom_with_the_most_spin_Å": 2.91, "neighbours": "5 P at 2.50 to 2.91 Å", "spin_on_each_atom": {"HSE06": 0.01, "DD-PBE0": 0.01, "r²SCAN": 0.009, "PBEsol": 0.011, "PBEsol on the mesh": 0.011}, "spin_in_its_sphere_in_HSE06": {"s": 0.003, "p": -0.001, "d": 0.006}, "isotropic_a_MHz": {"HSE06": 85.6, "DD-PBE0": 86.5, "r²SCAN": 93.6, "PBEsol": 89.5, "PBEsol on the mesh": 89.9}, "axial_b_MHz": {"HSE06": -1.58, "DD-PBE0": -1.15, "r²SCAN": -1.8, "PBEsol": -0.52, "PBEsol on the mesh": -0.69}, "principal_values_in_HSE06_MHz": [88.6, 85.8, 82.5]}, {"nucleus": "³¹P", "count": 1, "place_Å": "1.84 -1.84 1.84", "from_the_nearest_atom_with_the_most_spin_Å": 3.19, "neighbours": "4 In at 2.56 to 2.57 Å", "spin_on_each_atom": {"HSE06": 0.012, "DD-PBE0": 0.013, "r²SCAN": 0.012, "PBEsol": 0.015, "PBEsol on the mesh": 0.014}, "spin_in_its_sphere_in_HSE06": {"s": 0.004, "p": 0.003, "d": 0.001}, "isotropic_a_MHz": {"HSE06": 74.8, "DD-PBE0": 76.1, "r²SCAN": 77.8, "PBEsol": 80.9, "PBEsol on the mesh": 89.2}, "axial_b_MHz": {"HSE06": 3.4, "DD-PBE0": 3.43, "r²SCAN": 3.31, "PBEsol": 3.52, "PBEsol on the mesh": 3.2}, "principal_values_in_HSE06_MHz": [81.6, 71.5, 71.5], "axis_of_b_in_HSE06": "0.58 -0.58 0.58"}, {"nucleus": "¹¹⁵In", "count": 1, "place_Å": "3.32 -3.32 3.32", "from_the_nearest_atom_with_the_most_spin_Å": 5.76, "neighbours": "4 P at 2.55 to 2.57 Å", "spin_on_each_atom": {"HSE06": 0.011, "DD-PBE0": 0.011, "r²SCAN": 0.011, "PBEsol": 0.012, "PBEsol on the mesh": 0.011}, "spin_in_its_sphere_in_HSE06": {"s": 0.002, "p": 0.01}, "isotropic_a_MHz": {"HSE06": 30.1, "DD-PBE0": 32.8, "r²SCAN": 34.8, "PBEsol": 37.3, "PBEsol on the mesh": 45.0}, "axial_b_MHz": {"HSE06": 5.92, "DD-PBE0": 6.07, "r²SCAN": 6.36, "PBEsol": 6.18, "PBEsol on the mesh": 5.55}, "principal_values_in_HSE06_MHz": [41.9, 24.2, 24.2], "axis_of_b_in_HSE06": "0.58 -0.58 0.58"}, {"nucleus": "³¹P", "count": 3, "place_Å": "1.88 -1.88 -4.15", "from_the_nearest_atom_with_the_most_spin_Å": 4.93, "neighbours": "4 In at 2.50 to 2.57 Å", "spin_on_each_atom": {"HSE06": 0.011, "DD-PBE0": 0.011, "r²SCAN": 0.011, "PBEsol": 0.011, "PBEsol on the mesh": 0.011}, "spin_in_its_sphere_in_HSE06": {"s": 0.001, "p": 0.006}, "isotropic_a_MHz": {"HSE06": 20.1, "DD-PBE0": 20.5, "r²SCAN": 22.5, "PBEsol": 23.2, "PBEsol on the mesh": 23.7}, "axial_b_MHz": {"HSE06": 3.74, "DD-PBE0": 3.69, "r²SCAN": 3.7, "PBEsol": 3.51, "PBEsol on the mesh": 3.56}, "principal_values_in_HSE06_MHz": [27.6, 16.4, 16.4], "axis_of_b_in_HSE06": "-0.53 0.53 0.66"}, {"nucleus": "¹¹⁵In", "count": 3, "place_Å": "-2.68 -3.33 -2.68", "from_the_nearest_atom_with_the_most_spin_Å": 5.04, "neighbours": "4 P at 2.53 to 2.75 Å", "spin_on_each_atom": {"HSE06": 0.007, "DD-PBE0": 0.006, "r²SCAN": 0.006, "PBEsol": 0.006, "PBEsol on the mesh": 0.006}, "spin_in_its_sphere_in_HSE06": {"s": 0.001, "p": 0.003, "d": 0.001}, "isotropic_a_MHz": {"PBEsol": 9.3, "PBEsol on the mesh": 6.43}, "axial_b_MHz": {"HSE06": 2.47, "DD-PBE0": 2.25, "r²SCAN": 2.23, "PBEsol": 1.97, "PBEsol on the mesh": 2.02}, "principal_values_in_HSE06_MHz": [15.5, 8.21, 7.91], "axis_of_b_in_HSE06": "0.69 0.19 0.69"}], "agreement_between_methods": {"about": "Each is against HSE06. The overlap is 1 − Σ|s − s′|/Σ(|s| + |s′|) over all atoms, and is 1 where their spins are the same. The counts and the mean are over the shells above that have a principal value of 5 MHz or more in HSE06, and the mean is of the changes' sizes, in the principal value whose axis lies nearest to that of HSE06's largest.", "DD-PBE0": {"overlap_of_the_atoms'_spins": 0.98, "shells_with_the_same_sign_of_a": "8 of 8", "same_strongest_shell": true, "mean_change_in_the_largest_principal_value_percent": 7}, "r²SCAN": {"overlap_of_the_atoms'_spins": 0.98, "shells_with_the_same_sign_of_a": "8 of 8", "same_strongest_shell": true, "mean_change_in_the_largest_principal_value_percent": 12}, "PBEsol": {"overlap_of_the_atoms'_spins": 0.94, "shells_with_the_same_sign_of_a": "8 of 8", "same_strongest_shell": true, "mean_change_in_the_largest_principal_value_percent": 14}}, "host_crystal": {"space_group": "F-43m", "primitive_cell_Å": ["2.9534 -2.9534 0.0000", "-2.9534 0.0000 -2.9533", "2.9534 2.9534 0.0000"], "supercell_matrix": [[-3, -6, -3], [-3, 0, 3], [-3, 0, -3]], "nearest_image_Å": 17.7}, "run_times": ["a rough start in PBEsol or PBEsol+U, an HSE06 relaxation, and the couplings in HSE06 and then in the three other methods, and in PBEsol on a mesh, in VASP (217 atoms): 5,494 s on 32 vCPUs (AMD EPYC)."]}